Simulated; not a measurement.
{"material": "amorphous SiO₂/largely crystalline HfO₂ with an oxide layer of 50% Ta and 50% Tl", "family": "dipole layers between amorphous silica and largely crystalline hafnia", "design": {"dopant": "Tl", "codopant": "Ta", "share": 50}, "added_cations_1e14_per_cm2": {"Ta": 3.63, "Tl": 3.63}, "method": "Learned potentials made this structure. NEP89 quenched the two films, and PET-MAD relaxed them, and then, with every mass set to 25 u, melted the middle of the stack at 5000 K, held it at 3200 K for 4.5 ps, cooled it to 1400 K in 9 ps and then to 100 K, and relaxed it. r²SCAN at 500 eV (PAW, Γ point, dipole correction) then relaxed it for up to 12 steps, towards 0.12 eV/Å. Atoms tagged 0 stayed where the potentials put them, and those tagged 2 moved as one body. The undoped stacks' and crystalline oxides' values were calculated beforehand in the DFT code, with the same PAW files. A threshold shift is the vacuum step of a blank, which is the same stack with a layer of HfO₂, less this stack's.", "check_against_measurements": "This method missed its check: for six elements, differences between mean shifts were 0.32 V off, where 0.25 was allowed and predicting no change gives 0.44. That supports a large change's direction, and not its size. The other quantities are unchecked. No measured shift was compared for Tl.", "limits": "There is no silicon channel, gate metal or fixed charge, and the layer was put at the interface by hand. The potentials have no explicit long-range electrostatics. PET-MAD's energies favour large dipoles more than r²SCAN's do, so it probably exaggerates differences between layers. The slab's free faces can set its gap. The melt's height is fixed by an assumed volume for each oxide, which the added thickness mostly repeats.", "note": "This is one small glass. Its step scatters from glass to glass by 0.6 to 1.2 V, depending on the layer, so only the mean of many is a prediction. A state's shares are as the DFT code divides it among the atoms, and another division would give other shares.", "zero_of_the_shifts": "The blank only adds HfO₂ to HfO₂, which should shift nothing, yet its vacuum step lies 0.26 ± 0.05 V from that of the stack with no layer, for an unknown cause. So the zero of these shifts is unsure by about that much, and those from the blank were mostly more negative than the measured ones.", "threshold_shift_of_all_cells_V": {"mean": -0.627, "standard_error": 0.073, "cells": 128, "mean_from_the_stack_with_no_layer": -0.362}, "r2SCAN": {"vacuum_step_hafnia_less_silica_eV": -0.561, "slab_gap_eV": 3.657, "highest_filled_state_shares": {"Si": 0.0, "O": 0.69, "Hf": 0.02, "Tl": 0.27, "Ta": 0.02}, "lowest_empty_state_shares": {"Si": 0.01, "O": 0.33, "Hf": 0.09, "Tl": 0.49, "Ta": 0.08}, "threshold_shift_V": -0.401, "largest_force_left_eV_per_angstrom": 0.687, "dopants": {"Ta": {"effective_coordination_number": 4.95, "oxygen_bond_angstrom": 1.938, "share_of_its_oxygens_on_Si": 0.24, "share_of_its_oxygens_on_Hf": 0.71}, "Tl": {"effective_coordination_number": 4.5, "oxygen_bond_angstrom": 2.672, "share_of_its_oxygens_on_Si": 0.19, "share_of_its_oxygens_on_Hf": 0.75}}, "Si_O_Si_bridges": 45, "oxygens_on_one_Si": 6, "O_O_bonds": 0}, "structure_from_the_learned_potentials": {"cell_angstrom": [10.5, 10.5, 29.0], "elements": "Si O Si O O Si Si O Si O O O O Si O Si O O O O Si O Si O O Si Si Si O O O O Si O O Si O O O Si O O O Si O Si O O O O O O O Si Si O O O O O O O Si Si Si O Si O O Si O O Hf Hf Hf Hf Hf O O O Hf Hf O Hf Hf O O O O O O Hf O O O O O O Hf Hf O Hf O O O O O O Hf O O O Hf O Hf O Hf Hf O O O O O Hf O Hf O O O O O Hf Hf O Hf Hf O O O O O O O O O O O Tl Tl Ta Ta O O O Ta O O O O Tl O Tl O Ta", "tags": "11110010100100000000010111100001010100101010001010110011000111111111001122212222211122112112121211111212111212122212112122121212122112212111212211111111111111111111", "positions_angstrom": [[7.115, 4.764, 8.914], [5.508, 2.126, 11.527], [2.502, 1.927, 10.361], [9.943, 2.002, 14.444], [0.617, 8.298, 5.598], [5.634, 7.336, 8.279], [5.521, 3.703, 11.156], [6.863, 6.361, 8.729], [9.141, 10.016, 11.084], [8.092, 10.269, 7.675], [0.619, 5.64, 5.734], [4.889, 7.935, 9.575], [3.835, 1.949, 5.108], [0.667, 4.243, 6.564], [4.625, 6.351, 7.453], [8.202, 0.136, 6.08], [4.425, 3.103, 7.35], [7.179, 9.641, 5.268], [0.771, 4.534, 8.163], [8.822, 2.155, 8.309], [4.677, 1.736, 8.188], [5.848, 4.02, 9.595], [8.435, 2.931, 6.942], [2.584, 9.297, 9.694], [6.716, 4.384, 12.032], [2.549, 4.712, 11.25], [4.627, 0.856, 12.062], [1.352, 7.004, 6.194], [7.817, 1.752, 5.957], [5.42, 7.312, 5.107], [9.778, 3.491, 6.242], [0.041, 9.777, 10.292], [3.579, 0.453, 5.751], [7.38, 1.881, 13.793], [2.006, 3.444, 6.132], [3.913, 8.797, 10.528], [9.753, 10.49, 5.6], [1.272, 7.04, 7.828], [3.434, 7.845, 11.772], [5.799, 8.831, 5.673], [4.821, 10.008, 11.144], [2.869, 7.014, 5.646], [3.016, 1.174, 11.716], [7.788, 0.97, 8.723], [6.238, 1.427, 8.512], [0.658, 9.84, 6.096], [8.336, 4.484, 9.953], [2.009, 0.063, 5.542], [10.262, 6.592, 9.912], [0.725, 9.852, 7.705], [8.065, 0.348, 10.185], [9.263, 0.439, 12.43], [3.978, 0.544, 7.329], [3.627, 3.347, 5.954], [9.704, 7.097, 11.377], [1.453, 1.17, 9.426], [5.976, 8.555, 7.266], [4.214, 4.76, 5.355], [7.401, 4.099, 7.465], [0.436, 7.456, 12.367], [8.743, 8.44, 11.348], [3.867, 2.03, 9.53], [8.29, 4.439, 11.588], [0.969, 5.955, 9.003], [8.897, 1.859, 13.223], [4.132, 4.451, 11.443], [1.218, 10.081, 9.233], [8.916, 5.853, 12.064], [4.566, 9.791, 5.19], [4.319, 6.324, 5.85], [1.845, 3.316, 10.813], [2.208, 5.75, 10.04], [6.783, 4.444, 22.361], [9.371, 2.691, 23.46], [4.12, 9.693, 23.453], [2.634, 4.477, 18.348], [9.373, 9.69, 23.457], [8.224, 0.944, 23.885], [5.374, 6.192, 21.877], [2.652, 6.193, 22.072], [1.537, 4.444, 22.364], [5.147, 6.2, 19.77], [0.986, 3.746, 15.515], [10.37, 2.814, 19.718], [9.37, 6.189, 23.459], [5.414, 4.446, 23.836], [9.264, 7.961, 20.112], [1.245, 4.482, 20.189], [0.164, 7.946, 23.826], [3.916, 8.009, 20.201], [4.04, 4.463, 19.801], [1.537, 7.944, 22.356], [9.0, 6.261, 18.217], [8.222, 4.444, 23.888], [1.252, 2.837, 18.214], [0.163, 4.439, 23.834], [6.508, 6.18, 18.214], [1.22, 0.957, 20.112], [10.416, 6.183, 19.755], [2.462, 0.963, 18.47], [3.954, 0.889, 19.983], [6.786, 7.938, 22.358], [3.807, 6.571, 18.235], [2.65, 2.696, 22.076], [6.483, 0.833, 20.124], [3.742, 2.542, 18.196], [6.514, 4.512, 20.199], [0.125, 2.686, 21.878], [5.174, 2.618, 19.708], [7.904, 6.19, 22.066], [3.346, 4.695, 16.548], [5.371, 2.702, 21.877], [6.787, 0.944, 22.358], [2.65, 9.694, 22.065], [10.252, 9.777, 19.706], [5.413, 0.945, 23.825], [7.567, 0.77, 18.036], [5.112, 9.729, 19.76], [8.224, 7.936, 23.885], [4.295, 3.288, 14.446], [7.899, 2.695, 22.071], [2.973, 7.947, 23.883], [9.22, 1.109, 19.476], [4.12, 2.695, 23.462], [1.298, 7.885, 20.288], [1.534, 0.943, 22.358], [8.884, 1.154, 16.603], [2.973, 0.942, 23.884], [1.166, 9.404, 18.319], [0.122, 9.695, 21.872], [5.414, 7.944, 23.829], [7.809, 7.879, 18.695], [2.656, 4.473, 14.74], [2.973, 4.447, 23.893], [4.122, 6.194, 23.462], [7.799, 4.497, 18.513], [5.373, 9.689, 21.87], [6.49, 7.907, 20.236], [4.851, 0.716, 13.638], [9.168, 4.446, 20.036], [0.129, 6.189, 21.879], [1.372, 6.34, 18.313], [0.164, 0.938, 23.832], [7.896, 9.691, 22.076], [6.773, 2.693, 18.42], [1.203, 0.988, 16.638], [9.411, 3.396, 17.736], [5.518, 5.977, 15.779], [4.904, 9.458, 15.542], [2.165, 7.505, 13.152], [10.405, 2.356, 16.363], [8.894, 9.49, 18.14], [2.07, 9.097, 13.974], [9.041, 3.131, 12.182], [5.956, 2.381, 14.981], [6.408, 9.495, 18.17], [6.03, 1.101, 16.352], [2.047, 5.204, 12.695], [2.76, 6.527, 14.649], [2.102, 1.111, 14.081], [6.704, 3.795, 15.856], [10.352, 9.337, 15.914], [3.595, 9.588, 18.193], [2.562, 7.954, 18.805]]}, "structure_after_r2SCAN": {"cell_angstrom": [10.5, 10.5, 29.0], "elements": "Si O Si O O Si Si O Si O O O O Si O Si O O O O Si O Si O O Si Si Si O O O O Si O O Si O O O Si O O O Si O Si O O O O O O O Si Si O O O O O O O Si Si Si O Si O O Si O O Hf Hf Hf Hf Hf O O O Hf Hf O Hf Hf O O O O O O Hf O O O O O O Hf Hf O Hf O O O O O O Hf O O O Hf O Hf O Hf Hf O O O O O Hf O Hf O O O O O Hf Hf O Hf Hf O O O O O O O O O O O Tl Tl Ta Ta O O O Ta O O O O Tl O Tl O Ta", "tags": "11110010100100000000010111100001010100101010001010110011000111111111001122212222211122112112121211111212111212122212112122121212122112212111212211111111111111111111", "positions_angstrom": [[7.101, 4.769, 8.897], [5.491, 2.132, 11.464], [2.48, 1.927, 10.34], [9.93, 2.156, 14.288], [0.617, 8.298, 5.598], [5.634, 7.336, 8.279], [5.504, 3.711, 11.125], [6.863, 6.361, 8.729], [9.129, 9.992, 11.063], [8.092, 10.269, 7.675], [0.619, 5.64, 5.734], [4.881, 7.922, 9.573], [3.835, 1.949, 5.108], [0.667, 4.243, 6.564], [4.625, 6.351, 7.453], [8.202, 0.136, 6.08], [4.425, 3.103, 7.35], [7.179, 9.641, 5.268], [0.771, 4.534, 8.163], [8.822, 2.155, 8.309], [4.677, 1.736, 8.188], [5.837, 4.022, 9.566], [8.435, 2.931, 6.942], [2.568, 9.27, 9.686], [6.708, 4.384, 11.998], [2.542, 4.714, 11.209], [4.599, 0.868, 11.996], [1.352, 7.004, 6.194], [7.817, 1.752, 5.957], [5.42, 7.312, 5.107], [9.778, 3.491, 6.242], [0.026, 9.747, 10.276], [3.579, 0.453, 5.751], [7.368, 1.922, 13.693], [2.006, 3.444, 6.132], [3.895, 8.776, 10.526], [9.753, 10.49, 5.6], [1.272, 7.04, 7.828], [3.425, 7.84, 11.782], [5.799, 8.831, 5.673], [4.792, 10.016, 11.091], [2.869, 7.014, 5.646], [2.988, 1.191, 11.698], [7.788, 0.97, 8.723], [6.238, 1.427, 8.512], [0.658, 9.84, 6.096], [8.333, 4.506, 9.91], [2.009, 0.063, 5.542], [10.246, 6.581, 9.898], [0.725, 9.852, 7.705], [8.054, 0.332, 10.176], [9.258, 0.43, 12.402], [3.978, 0.544, 7.329], [3.627, 3.347, 5.954], [9.689, 7.084, 11.362], [1.429, 1.154, 9.425], [5.976, 8.555, 7.266], [4.214, 4.76, 5.355], [7.401, 4.099, 7.465], [0.418, 7.439, 12.344], [8.722, 8.422, 11.336], [3.846, 2.022, 9.512], [8.273, 4.444, 11.532], [0.961, 5.956, 8.995], [8.869, 1.882, 13.102], [4.126, 4.474, 11.402], [1.212, 10.065, 9.232], [8.896, 5.843, 12.051], [4.566, 9.791, 5.19], [4.319, 6.324, 5.85], [1.837, 3.33, 10.75], [2.211, 5.77, 10.017], [6.152, 4.21, 22.031], [8.739, 2.457, 23.13], [3.489, 9.46, 23.123], [2.105, 4.231, 17.829], [8.741, 9.457, 23.127], [7.592, 0.711, 23.555], [4.743, 5.958, 21.547], [2.021, 5.959, 21.742], [0.905, 4.21, 22.034], [4.542, 5.946, 19.427], [1.021, 3.737, 15.787], [9.755, 2.639, 19.463], [8.738, 5.956, 23.129], [4.783, 4.213, 23.506], [8.652, 7.715, 19.8], [0.618, 4.256, 19.862], [-0.468, 7.712, 23.496], [3.29, 7.786, 19.907], [3.403, 4.213, 19.4], [0.905, 7.711, 22.026], [8.428, 6.058, 17.848], [7.591, 4.21, 23.558], [0.717, 2.499, 18.026], [-0.468, 4.206, 23.504], [5.923, 5.984, 17.869], [0.647, 0.656, 19.849], [9.816, 5.924, 19.402], [1.924, 0.692, 18.236], [3.404, 0.666, 19.695], [6.154, 7.705, 22.028], [3.211, 6.372, 17.923], [2.018, 2.462, 21.746], [5.917, 0.576, 19.808], [3.208, 2.255, 17.822], [5.87, 4.297, 19.827], [-0.506, 2.452, 21.548], [4.603, 2.414, 19.367], [7.273, 5.956, 21.736], [3.501, 4.514, 16.376], [4.74, 2.468, 21.547], [6.156, 0.71, 22.028], [2.018, 9.461, 21.735], [9.705, 9.525, 19.409], [4.781, 0.712, 23.495], [7.121, 0.545, 17.794], [4.552, 9.492, 19.443], [7.592, 7.703, 23.555], [4.272, 3.269, 14.211], [7.268, 2.462, 21.741], [2.342, 7.714, 23.553], [8.666, 0.872, 19.228], [3.489, 2.462, 23.132], [0.666, 7.66, 19.942], [0.903, 0.71, 22.028], [8.631, 1.004, 16.4], [2.342, 0.708, 23.554], [0.614, 9.203, 17.994], [-0.509, 9.461, 21.542], [4.783, 7.71, 23.499], [7.245, 7.652, 18.381], [2.579, 4.38, 14.694], [2.341, 4.213, 23.563], [3.49, 5.961, 23.132], [7.201, 4.279, 18.067], [4.741, 9.456, 21.54], [5.87, 7.682, 19.891], [4.874, 0.709, 13.555], [8.523, 4.242, 19.699], [-0.502, 5.955, 21.549], [0.805, 6.083, 17.97], [-0.468, 0.705, 23.502], [7.265, 9.457, 21.746], [6.301, 2.435, 18.2], [0.884, 0.772, 16.33], [8.994, 3.284, 17.464], [5.481, 5.907, 15.337], [4.532, 9.277, 15.49], [2.135, 7.455, 13.148], [10.114, 2.217, 16.248], [8.368, 9.261, 17.817], [2.021, 9.046, 13.968], [9.028, 3.107, 12.03], [5.849, 2.3, 14.811], [5.884, 9.309, 17.851], [5.8, 0.975, 16.096], [2.012, 5.173, 12.65], [2.653, 6.454, 14.661], [2.088, 1.022, 14.12], [6.546, 3.691, 15.869], [9.87, 9.218, 15.647], [3.066, 9.347, 17.882], [1.98, 7.721, 18.502]]}, "run_times": ["melt and quench of 2 cells with the learned potential PET-MAD, 64 runs (164 atoms): 2,117 to 5,622 s each on 4 vCPUs (AMD EPYC, Intel Xeon).", "r²SCAN relaxation, 128 runs (164 atoms): 115 to 777 s each on 16 vCPUs (AMD EPYC, Intel Xeon).", "HSE06 single point, 4 runs (164 atoms): 643 to 810 s each on 16 vCPUs (AMD EPYC)."]}